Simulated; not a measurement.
{"formula": "Mg2In2Se5", "space_group": "P-3m1", "property": "infrared spectrum", "method": {"name": "r²SCAN+rVV10, from the harmonic vibrations at Γ and the Born charges, with the response to a field in r²SCAN", "program": "dft", "known_error": "In our tests of r²SCAN on 200 measured infrared and Raman lines of 41 crystals, half of the frequencies were within 1.6% and nine in ten within 7%, soft ones worst, but no intensity was compared with a measurement."}, "notes": ["By symmetry, the optical modes are 4A1g + 4Eg, seen in Raman spectra alone; and 4A2u + 4Eu, seen in infrared spectra alone.", "Only a few kinds of bond are examined in naming a mode's motion, so it may also stretch others.", "The lines are at their harmonic, transverse frequencies. Stability away from Γ wasn't calculated. Intensities are areas, averaged over directions and for a mole of the formula as it's written. A relative one has the largest as 100, and is null where symmetry forbids the line. Brackets give the direction of the field that is absorbed. Only the main shares of the kinetic energy are given."], "caution": "The crystal's structure or ground state is in some doubt; see the notes after the results.", "values": {"infrared_active_lines": 8, "strongest_line_cm-1": 212, "its_intensity_km_per_mol": 1180, "total_intensity_km_per_mol": 2476, "highest_polar_longitudinal_frequency_cm-1": 292, "lines": [{"frequency_cm-1": 25, "symmetry": "Eg", "relative_intensity": null, "raman_active": true, "kinetic_energy": "In 61%, Se 39%"}, {"frequency_cm-1": 29, "symmetry": "Eu (⊥ c)", "relative_intensity": 0, "raman_active": false, "kinetic_energy": "Se 61%, In 27%"}, {"frequency_cm-1": 56, "symmetry": "Eg", "relative_intensity": null, "raman_active": true, "kinetic_energy": "Se 82%, Mg 17%"}, {"frequency_cm-1": 60, "symmetry": "A1g", "relative_intensity": null, "raman_active": true, "kinetic_energy": "Se 55%, In 43%"}, {"frequency_cm-1": 82, "symmetry": "Eu (⊥ c)", "relative_intensity": 9, "raman_active": false, "kinetic_energy": "Se 98%"}, {"frequency_cm-1": 121, "symmetry": "A2u (∥ c)", "relative_intensity": 0, "raman_active": false, "kinetic_energy": "Se 84%"}, {"frequency_cm-1": 175, "symmetry": "Eu (⊥ c)", "relative_intensity": 47, "raman_active": false, "kinetic_energy": "Se 61%, In 39%", "motion": "stretches In–Se"}, {"frequency_cm-1": 176, "symmetry": "Eg", "relative_intensity": null, "raman_active": true, "kinetic_energy": "Se 62%, In 38%", "motion": "stretches In–Se"}, {"frequency_cm-1": 176, "symmetry": "A1g", "relative_intensity": null, "raman_active": true, "kinetic_energy": "Se 91%"}, {"frequency_cm-1": 177, "symmetry": "A2u (∥ c)", "relative_intensity": 7, "raman_active": false, "kinetic_energy": "Se 84%"}, {"frequency_cm-1": 212, "symmetry": "Eu (⊥ c)", "relative_intensity": 100, "raman_active": false, "kinetic_energy": "Mg 79%, Se 21%"}, {"frequency_cm-1": 220, "symmetry": "Eg", "relative_intensity": null, "raman_active": true, "kinetic_energy": "Mg 83%, Se 17%"}, {"frequency_cm-1": 256, "symmetry": "A2u (∥ c)", "relative_intensity": 47, "raman_active": false, "kinetic_energy": "Mg 57%, Se 38%"}, {"frequency_cm-1": 262, "symmetry": "A2u (∥ c)", "relative_intensity": 0, "raman_active": false, "kinetic_energy": "In 40%, Se 36%, Mg 24%", "motion": "stretches In–Se"}, {"frequency_cm-1": 262, "symmetry": "A1g", "relative_intensity": null, "raman_active": true, "kinetic_energy": "In 47%, Se 35%, Mg 18%", "motion": "stretches In–Se"}, {"frequency_cm-1": 303, "symmetry": "A1g", "relative_intensity": null, "raman_active": true, "kinetic_energy": "Mg 77%, Se 19%"}]}, "structure": {"cell": {"a": 4.021, "c": 16.431}, "sites": [["Mg", "2d", "1/3", "2/3", 0.0957], ["In", "2d", "1/3", "2/3", 0.6714], ["Se", "1a", 0, 0, 0], ["Se", "2d", "1/3", "2/3", 0.404], ["Se", "2d", "1/3", "2/3", 0.8233]], "relaxed_in": "r²SCAN+rVV10", "starting_structure": "a calculated one, made by putting other elements into a structure from the Materials Project or the Crystallography Open Database and relaxing it with the learned potential PET-OMat"}, "ground_state": {"method": "r²SCAN+rVV10", "program": "dft", "energy_above_hull_meV_per_atom": 11, "magnetic_order": "none"}, "notes_on_the_results": {"notes": ["The Born charges, as means over directions and each element's atoms, are 2.35 for Mg, 2.61 for In and −1.99 for Se. A line's dipole needn't follow from the mean Born charges, since their principal values run from −2.72 to −1.15 for Se.", "The remaining notes are on the crystal's structure and ground state.", "At its size, the gap in r²SCAN+rVV10 is typically 20 to 40% too narrow, by our tests, and can be under half the real one."]}, "run_times": {"this_property": ["r²SCAN+rVV10 finite-difference Γ-point phonons with their ground state (9 atoms, 144 k-points): 49 s on 16 vCPUs (AMD EPYC).", "r²SCAN DFPT permittivity and Born charges with their ground state (9 atoms, 144 k-points, 288-point k-mesh for the density and further k-points of its own for the field's response): 2.7 min on 4 vCPUs (AMD EPYC 9R45).", "Together these used 24 vCPU-minutes."]}}